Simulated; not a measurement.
{"formula": "La2PdGa2", "space_group": "C2/m", "property": "plasma frequency and Fermi velocity", "method": {"name": "r²SCAN", "program": "The DFT code and BoltzTraP2 26.3.1", "known_error": "In our tests on 28 metals, its plasma frequencies missed the measured ones by 13% in the median and were mostly too high, most of all in the magnets Fe and FeSn, at 1.7 and 2.6 times the measured."}, "notes": ["BoltzTraP2 interpolated the bands from 642 irreducible k-points. The sums over the Fermi surface are at 300 K, without spin–orbit coupling. The plasma frequency is Drude's, unscreened. All electrons are taken to have one mean free path λ, which isn't calculated. Correlations that make electrons heavier are left out."], "structure": {"cell": {"a": 11.083, "b": 4.501, "c": 11.585, "beta": 119.78}, "sites": [["La", "4i", 0.0509, 0, 0.3459], ["La", "4i", 0.2023, 0, 0.1157], ["Pd", "4i", 0.2543, 0, 0.6752], ["Ga", "4i", 0.3734, 0, 0.4261], ["Ga", "4i", 0.4892, 0, 0.1075]], "relaxed_in": "r²SCAN", "starting_structure": "a calculated one from the Alexandria database"}, "values": {"plasma_frequency_eV": 2.5, "rms_fermi_velocity_1e5_m_per_s": 3.1, "resistivity_times_mean_free_path_1e-16_ohm_m2": 26.8, "lowest_plasma_frequency_eV": 1.7, "highest_plasma_frequency_eV": 3.28, "resistivity_times_mean_free_path_along_best_axis_1e-16_ohm_m2": 16.4, "resistivity_times_mean_free_path_along_worst_axis_1e-16_ohm_m2": 49.9}, "ground_state": {"method": "r²SCAN", "program": "dft", "energy_above_hull_meV_per_atom": 49, "magnetic_order": "none"}, "notes_on_the_results": {"notes": ["The plasma frequency is 3.28 eV along b, 2.27 at 12° from the normal to the bc plane and 1.70 at 12° from c, with a root mean square of 2.50. On their own k-mesh, these sums have 0.63 states per eV and atom at the Fermi level.", "The resistivity times λ is 16.4 × 10⁻¹⁶ Ω m² along b, 32.0 at 11° from the normal to the bc plane and 49.9 at 11° from c, with a harmonic mean of 26.8.", "The remaining notes are on the crystal's structure and ground state.", "Another structure of this formula, one from Alexandria in space group C2/m too but with its atoms arranged differently, lies 29 meV per atom below the crystal."]}, "run_times": {"this_property": ["r²SCAN single point with band energies, 5 runs (10 atoms, 200 k-points): from 13 s (bands at 86 k-points) to 36 s (bands at 642 k-points) on 16 vCPUs (AMD EPYC), summing to 1.9 min.", "BoltzTraP2, band interpolation and Boltzmann transport, 3 runs (10 atoms): from 2 s (7 bands, 86 irreducible k-points) to 7 s (8 bands, 642 irreducible k-points) on 4 vCPUs (Intel Xeon), summing to 12 s.", "Together these used 30 vCPU-minutes."]}}